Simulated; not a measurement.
{"material": "rutile TiO₂ with 1 Al for Ti and 1 interstitial H in 8 formula units, in the lowest arrangement found, as a (101) film clamped to the lattice of MoO₂", "wanted": "its permittivity, soft modes and gap, as a capacitor's dielectric", "series": ["rutile TiO₂ with 1 Al for Ti in 8 formula units, made neutral, in the lowest arrangement found, as a (101) film clamped to the lattice of MoO₂: what makes it neutral changes", "rutile TiO₂ with 1 Al for Ti and 1 interstitial H in 8 formula units, in the lowest arrangement found, as a (hkl) film clamped to the lattice of MoO₂: the film's plane changes", "rutile TiO₂ with 1 Al for Ti and 1 interstitial H in 8 formula units, in the lowest arrangement found, as a (101) film clamped to the lattice of an electrode: the electrode changes"], "method": "Plane-wave PAW DFT in VASP 6.6.1 (a patched build, r10), at 0 K and without spin, in a neutral periodic cell, Ti₇AlHO₁₆. It has a cutoff of 600 eV, mostly the GW potentials, a correction for Pulay stress, and 16 k-points, moved a quarter of a step off Γ. The learned potential PET-MAD relaxed all 5 distinct arrangements of the added and missing atoms, and the film keeps the stress-free cell's. It then searched for distortions from 33 shaken starts, and PBEsol relaxed its lowest 3 minima and went on from the lowest. The arrangements had two searches, of which the second and longer favoured symmetric ones, and replaced the first only if PBEsol put it 3 meV per formula unit lower. Each functional relaxed the atoms and the lattice itself, and went on downhill wherever a vibration at Γ was unstable, alone or with a strain, whose stiffness was taken from the learned potential. So only distortions with this cell's period were tried. The film is a bulk cell with no surfaces, which can stretch and shear out of its plane. Its strain is counted from the stress-free cell's lattice in the same functional, with the shear that its dopants' order gives it, and is positive in tension. The electrode gives only its lattice, which is relaxed in that functional without spin, in a cell that lets its Mo atoms pair. The misfit is between the two crystals' lattices, each averaged to its ideal phase's symmetry. Force constants are by central differences: along all 72 directions in PBEsol, and along the soft and polar ones (9 in r²SCAN+rVV10 and 12 in the LDA) in the others, with PBEsol's between the rest. Optical permittivities and Born charges are by perturbation theory, which VASP doesn't have for meta-GGAs. So each permittivity that is labelled r²SCAN+rVV10 has that functional's structure and forces, but PBEsol's optical part and Born charges on that structure. For fields of 1 MV/cm, the atoms are relaxed at fixed strain under the field's forces on their zero-field Born charges, with the symmetry that the field leaves. Gaps are on a finer mesh through Γ. A hybrid's is for the r²SCAN+rVV10 structure, as PBEsol's gap there plus the hybrid's change from it on a coarse mesh. The dielectric-dependent hybrid is PBE0 with its share of exact exchange set to 1 over PBEsol's mean optical permittivity there.", "definitions": "Permittivities are relative and at fixed strain, for one domain with classical ions at 0 K, and have no part from moving walls, hopping defects or carriers. a, b and c are the conventional axes of the ideal rutile structure, as this cell deforms them. Where it shears them, values along a, b and c are along the three perpendicular directions that lie nearest to them. A mean is a third of the trace. A numerical range is for every force constant being 0.1 eV/Å² stiffer or softer, and a permittivity is given as over a value where a direction that carries a dipole is too flat to resolve. The permittivity between two fields is the change in electric displacement over the change in field, each applied to the relaxed cell. An axis's soft mode is the lowest transverse vibration that gives at least a tenth of the ions' permittivity along it, or else the one that gives most. Where several give about a tenth, a slight change in the forces can change which that is. Even with no strain, a film's plane can split equal vibrations, and so their share. A negative frequency is an imaginary one. A polar distortion is one that allows a polarisation which the ions on their ideal sites wouldn't, and may be only a dopant's off-centring. Shifts are from the nearest ideal sites, less the anions' mean shift. Their polarisation has no part from the electrons, and includes that of the atoms that move around a dopant or vacancy, which isn't ferroelectricity. Space groups hold within 0.012 Å, and coordinations are Hoppe's effective ones. A cell's framework is the bonds of the cations on Ti's sites, up to 1.3 times each one's mean length. The cell counts as its phase while it keeps most of the ideal framework's bonds, gains few others, and keeps roughly its shape, so it may be tilted, distorted, or rebuilt around a dopant.", "known_errors": ["Against measurements, where the first method is judged by marks that were set beforehand. In these checks alone, a cell with any polar distortion counts as having a 1/ε of 0, since none of the measured crystals is ferroelectric.", "1/ε of rutile, anatase, SnO₂ and GeO₂ at room temperature, in r²SCAN+rVV10, PBEsol and the LDA: 7 values are off by a mean 27%, 31% and 21%, or with signs −23%, −31% and −19% (mark 20%). That misses.", "1/ε of rutile, titanates and BaZrO₃ under 50 K, in r²SCAN+rVV10, PBEsol and the LDA: 6 values are off by a mean 32%, 49% and 31%, or with signs −27%, −49% and −2.7% (mark 20%). That misses.", "1/ε between undoped oxides or their axes, in r²SCAN+rVV10, PBEsol and the LDA: 20 changes are off by 23%, 24% and 26% of their mean size (mark 50%); the sign is right in 20, 20 and 20 of 20 (mark 80%). That passes. Scored again afterwards, with each polar cell's own permittivity: 20 changes are off by 24%, 26% and 26% of their mean size; the sign is right in 20, 19 and 20 of 20.", "1/ε with doping or alloying, in rutile, perovskites and MgO, where Al in rutile has only a sign, in r²SCAN+rVV10, PBEsol and the LDA: 7 changes are off by 132%, 122% and 136% of their mean size (mark 50%); the sign is right in 8, 5 and 7 of 10 (mark 80%). That misses. Scored again afterwards, with each polar cell's own permittivity: 7 changes are off by 62%, 72% and 63% of their mean size; the sign is right in 8, 6 and 7 of 10.", "Anatase's soft mode under strain, with no measurement on strained rutile, in r²SCAN+rVV10, PBEsol and the LDA: 3 changes are off by 113%, 121% and 62% of their mean size (mark 50%); the sign is right in 3, 3 and 3 of 3 (mark 100%). That misses.", "SrTiO₃'s permittivity between ±1 MV/cm at room temperature, from a fit that is probably extrapolated, and which of two directions in rutile a field lowers more, in r²SCAN+rVV10, PBEsol and the LDA: 1 value is off by 39%, 54% and 17%, or with signs 39%, 54% and 17% (mark 30%); the sign is right in 1, 1 and 1 of 1 (mark 100%). That misses.", "Undoped oxides' soft modes at room temperature, in r²SCAN+rVV10, PBEsol and the LDA: 11 values are off by a mean 17%, 27% and 15%, or with signs −14%, −27% and −9% (mark 15%). That misses.", "Lattice constants from rutile to RuO₂, IrO₂ and SnO₂, in r²SCAN+rVV10, PBEsol and the LDA: 6 changes are off by 10%, 17% and 16% of their mean size (mark 20%); the sign is right in 6, 6 and 6 of 6 (mark 100%). That passes.", "Undoped oxides' lattice constants at room temperature, in r²SCAN+rVV10, PBEsol and the LDA: 12 values are off by a mean 0.2%, 0.3% and 1.2%, or with signs −0.2%, −0.3% and −1.2% (mark 0.5%). That passes.", "Undoped oxides' optical permittivity, which for the first method is PBEsol's on its structure, in r²SCAN+rVV10, PBEsol and the LDA: 7 values are off by a mean 15%, 16% and 15%, or with signs 15%, 16% and 15% (mark 10%). That misses.", "Undoped oxides' gaps, mostly optical ones, in HSE06, the dielectric-dependent hybrid, r²SCAN+rVV10, PBEsol and the LDA: 18 values are off by a mean 8%, 6%, 29%, 42% and 40%, or with signs −2.6%, 3.0%, −29%, −42% and −40% (mark 10%); 11 changes are off by 38%, 20%, 38%, 48% and 43% of their mean size (mark 50%); the sign is right in 10, 11, 10, 9 and 10 of 11 (mark 80%). That passes.", "Undoped rutile TiO₂ is much too soft here. Its permittivity in r²SCAN+rVV10 is about 270 along a and 440 along c, against a measured 90 and 167 at room temperature, and 115 and 251 at 4 K (Samara and Peercy). So it probably turns polar too readily with strain or dopants. In PBEsol even the stress-free crystal distorts, by its vibration at (½, ½, ¼), which the real one doesn't.", "A ferroelectric cell's permittivity is that of one frozen domain. So a dopant or strain that makes it more polar can lower it here, and yet raise it at room temperature, by bringing the Curie point nearer. No such permittivity has a check against measurements.", "A finer k-mesh moved a soft mode's force constant by up to 0.1 eV/Å² in rutile, anatase and SrTiO₃, which is about 3% of a permittivity of 100, and 30% of one of 1,000. Equivalent axes can differ by as much. Four cases were repeated whole on finer meshes, which moved their gaps by under 1%.", "In the first 63 repeats in Quantum ESPRESSO, with other potentials, PBEsol's 1/ε differed by a median 3%. Soft crystals differed more: KTaO₃'s permittivity was about 330 here and 2,500 there, and BaO's 109 and 75.", "A doped cell is one arrangement, and not an average over them. So the arrangement, and the cell's shape, can decide the sign of a change, and of a trend with the share.", "The learned potential slightly favours polar forms. Of the first 135 cells that were searched again from another seed, two ended lower, by 1 and 4 meV per formula unit. "], "doubts": ["Some of these results are doubtful; see the notes after them."], "static_permittivity_normal_to_the_film": {"r²SCAN+rVV10": 69.5, "PBEsol": 74.6, "LDA": 77.4}, "static_permittivity_along_a_b_c": {"r²SCAN+rVV10": [48.8, 61.8, 104], "PBEsol": [49.1, 64.1, 111], "LDA": [50.8, 62.4, 118]}, "mean_static_permittivity": {"r²SCAN+rVV10": 71.6, "PBEsol": 74.6, "LDA": 76.9}, "principal_static_permittivities": {"r²SCAN+rVV10": [34.7, 68.1, 112], "PBEsol": [33.9, 72.5, 117], "LDA": [41.3, 62.0, 127]}, "optical_permittivity_along_a_b_c": {"PBEsol on the r²SCAN+rVV10 structure": [5.74, 5.85, 7.21], "PBEsol": [5.69, 5.79, 7.16], "LDA": [5.89, 5.99, 7.34]}, "normal to the film": {"static_permittivity's_numerical_range": {"r²SCAN+rVV10": [67.4, 71.9], "PBEsol": [72.1, 77.4], "LDA": [74.8, 80.4]}, "permittivity_between_fields_of_±1_MV_per_cm": {"r²SCAN+rVV10": 69.2, "PBEsol": 74.3, "LDA": 77.0}, "polarisation_gained_in_each_field_uC_per_cm2": {"r²SCAN+rVV10": [5.93, 6.15], "PBEsol": [6.36, 6.61], "LDA": [6.68, 6.78]}, "energy_stored_in_each_field_J_per_cm3": {"r²SCAN+rVV10": [2.94, 3.07], "PBEsol": [3.14, 3.31], "LDA": [3.31, 3.37]}}, "soft_mode_along_a_b_c_per_cm": {"r²SCAN+rVV10": [63, 63, 63], "PBEsol": [63, 63, 63], "LDA": [70, 169, 70]}, "its_share_of_the_ions'_permittivity": {"r²SCAN+rVV10": [0.23, 0.19, 0.12], "PBEsol": [0.28, 0.26, 0.13], "LDA": [0.15, 0.35, 0.11]}, "the_cell's_lowest_and_highest_optical_vibration_per_cm": {"PBEsol": [63, 3429]}, "gap_eV": {"r²SCAN+rVV10": 2.65, "PBEsol": 2.31, "LDA": 2.22, "HSE06": 3.85, "dielectric-dependent hybrid": 3.75}, "dielectric-dependent_hybrid's_share_of_exact_exchange": 0.16, "space_group": {"r²SCAN+rVV10": "P1, whose arrangement is itself polar", "PBEsol": "P1, whose arrangement is itself polar", "LDA": "P1, whose arrangement is itself polar"}, "a_b_c_A": {"r²SCAN+rVV10": [4.701, 4.787, 2.913], "PBEsol": [4.711, 4.782, 2.906], "LDA": [4.673, 4.735, 2.885]}, "angles_deg": {"r²SCAN+rVV10": [89.5, 92.6, 88.9], "PBEsol": [89.4, 92.4, 88.9], "LDA": [89.6, 93.0, 89.1]}, "volume_per_formula_unit_A3": {"r²SCAN+rVV10": 32.73, "PBEsol": 32.69, "LDA": 31.87}, "mean_polar_shift_of_Ti_along_a_b_c_A": {"r²SCAN+rVV10": [-0.009, -0.119, -0.047], "PBEsol": [-0.009, -0.125, -0.049], "LDA": [-0.001, -0.106, -0.052]}, "polarisation_of_the_ions'_shifts_by_formal_charges_uC_per_cm2": {"r²SCAN+rVV10": 22.6, "PBEsol": 23.6, "LDA": 20.9}, "as_a_film": {"normal_along_a_b_c": [0.54, -0.01, 0.84], "electrode's_a_c_A": {"r²SCAN+rVV10": [4.848, 2.781], "PBEsol": [4.846, 2.773], "LDA": [4.814, 2.758]}, "strain_of_a_c_that_sets_the_plane_percent": {"r²SCAN+rVV10": [5.88, -5.5], "PBEsol": [5.64, -5.5], "LDA": [6.06, -5.34]}, "mean_stress_in_the_plane_GPa": {"r²SCAN+rVV10": 10.3, "PBEsol": 8.8, "LDA": 11.3}, "energy_over_the_stress-free_cell_meV_per_formula_unit": {"r²SCAN+rVV10": 101.1, "PBEsol": 81.7, "LDA": 108.6}}, "what_explains_them_in_r²SCAN+rVV10": {"by_element": {"Al": {"mean_bond_A": 1.931, "shortest_bond_A": 1.884, "coordination": 5.8, "largest_shift_A": 0.04, "mean_PBEsol_born_charge_along_a_b_c_e": [3.42, 3.64, 3.95]}, "Ti": {"mean_bond_A": 1.942, "shortest_bond_A": 1.782, "coordination": 5.2, "largest_shift_A": 0.3, "mean_PBEsol_born_charge_along_a_b_c_e": [5.09, 5.19, 6.8]}, "O": {"largest_shift_A": 0.14, "mean_PBEsol_born_charge_along_a_b_c_e": [-2.48, -2.53, -3.25]}, "H": {"mean_bond_A": 0.974, "shortest_bond_A": 0.974, "coordination": 1.0, "largest_shift_A": 0.15, "mean_PBEsol_born_charge_along_a_b_c_e": [0.62, 0.58, 0.48]}}, "framework's_bonds": {"ideal": 48, "lost": 0, "new": 0}, "valence_edge": {"over_the_mean_potential_at_the_oxygen_cores_eV": 122.58, "elements'_shares": {"O": 0.95}}, "conduction_edge": {"over_the_mean_potential_at_the_oxygen_cores_eV": 125.23, "elements'_shares": {"Ti": 0.92, "O": 0.08}}}, "changes": {"from": "rutile TiO₂ with 1 Al for Ti and 1 interstitial H in 8 formula units, in the lowest arrangement found, stress-free", "1000 over the mean static permittivity": {"r²SCAN+rVV10": 3.7, "PBEsol": 5.1, "LDA": 4.6, "methods_agree_on_the_sign": "yes"}, "the gap, in eV": {"r²SCAN+rVV10": 0.14, "PBEsol": 0.16, "LDA": 0.07, "HSE06": 0.13, "dielectric-dependent hybrid": 0.26, "methods_agree_on_the_sign": "yes"}}, "r²SCAN+rVV10_structure": {"cell_A": [[4.732, 4.842, 0.131], [4.666, -4.732, 0.12], [-4.278, -0.105, -5.935]], "fractional_positions": {"Al": "0.3750 0.8745 0.7448", "Ti": "0.1141 0.6340 0.2642; 0.8746 0.3996 0.7607; 0.2299 0.2449 0.5024; 0.6257 0.1513 0.2646; 0.0474 0.0124 0.0014; 0.7221 0.7666 0.5037; 0.4699 0.4961 0.9933", "O": "0.3762 0.1762 0.7510; 0.3744 0.5618 0.7433; 0.0709 0.7503 0.5075; 0.4468 0.7551 0.5040; 0.1323 0.3136 0.2430; 0.1262 0.9312 0.2483; 0.1930 0.4963 0.9931; 0.8777 0.0653 0.7463; 0.8803 0.6813 0.7521; 0.5665 0.2474 0.5036; 0.9432 0.2478 0.4929; 0.6241 0.4265 0.2509; 0.3163 0.9962 0.9939; 0.6886 0.9719 0.9861; 0.6224 0.8093 0.2420; 0.8148 0.5057 0.0054", "H": "0.7155 0.8349 0.0014"}}, "notes_on_the_results": {"doubts": ["The dopants have one of several orientations to the film, the same at every strain. In the stress-free cell, PBEsol's permittivity is 144 normal to this plane, and 131 to 170 over the planes that are equivalent without dopants or distortions.", "Since the film keeps the shear of its dopants' order, lengths in its plane differ by up to 1.4% in r²SCAN+rVV10 from those of an unsheared film on that electrode, whose permittivity could differ by tens of percent.", "In r²SCAN+rVV10, PBEsol and the LDA the cell is polar, so its permittivity may be a frozen ferroelectric's, and far from that at room temperature."]}, "run_times": ["a search with the learned potential PET-MAD, 3 runs (12 to 25 atoms): 35 to 136 s each on 16 vCPUs (AMD EPYC).", "a search with the learned potential PET-MAD (25 atoms): 141 s on 32 vCPUs (AMD EPYC).", "PBEsol relaxation in VASP, 11 runs (12 to 25 atoms): 153 to 599 s each on 16 vCPUs (AMD EPYC, Intel Xeon).", "PBEsol forces on displaced atoms in VASP, 24 runs (25 atoms): 734 to 1,680 s each on 16 vCPUs (AMD EPYC).", "r²SCAN+rVV10 relaxation in VASP, 3 runs (12 to 25 atoms): 631 to 1,135 s each on 16 vCPUs (AMD EPYC).", "PBEsol permittivity and Born charges by perturbation theory in VASP, 3 runs (25 atoms): 876 to 965 s each on 16 vCPUs (AMD EPYC).", "r²SCAN+rVV10 forces on displaced atoms in VASP, 13 runs (25 atoms): 621 to 930 s each on 16 vCPUs (AMD EPYC, Intel Xeon).", "r²SCAN+rVV10 relaxation under constant forces in VASP, 2 runs (25 atoms): 1,384 to 1,588 s each on 16 vCPUs (AMD EPYC).", "r²SCAN+rVV10 levels on a fine mesh in VASP (25 atoms): 391 s on 16 vCPUs (AMD EPYC).", "PBEsol relaxation under constant forces in VASP, 2 runs (25 atoms): 208 to 350 s each on 16 vCPUs (AMD EPYC, Intel Xeon).", "PBEsol levels on a fine mesh in VASP, 3 runs (25 atoms): 139 to 291 s each on 16 vCPUs (AMD EPYC, Intel Xeon).", "LDA relaxation in VASP, 3 runs (12 to 25 atoms): 377 to 602 s each on 16 vCPUs (AMD EPYC).", "LDA forces on displaced atoms in VASP, 8 runs (25 atoms): 119 to 879 s each on 16 vCPUs (AMD EPYC, Intel Xeon).", "LDA permittivity and Born charges by perturbation theory in VASP (25 atoms): 1,260 s on 16 vCPUs (AMD EPYC).", "LDA relaxation under constant forces in VASP, 2 runs (25 atoms): 198 to 340 s each on 16 vCPUs (AMD EPYC, Intel Xeon).", "LDA levels on a fine mesh in VASP (25 atoms): 202 s on 16 vCPUs (AMD EPYC).", "HSE06 single point in VASP, 2 runs (25 atoms): 491 to 541 s each on 32 vCPUs (AMD EPYC, Intel Xeon).", "dielectric-dependent hybrid single point in VASP (25 atoms): 590 s on 32 vCPUs (AMD EPYC)."]}